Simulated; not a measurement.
{"formula": "Ca2Pd5Au2In", "space_group": "P4/mbm", "property": "relaxed structure and formation energy", "method": {"name": "r²SCAN", "program": "dft", "known_error": "On alloys and other crystals with few anions or none in our tests, it missed measured formation enthalpies by 0.05 eV per atom and volumes by 1.5% on average. Its competing phases and elements may have used any of our builds. Put on one zero, their energies agreed within 0.13 meV per atom in nine of ten, but about one magnetic run in fifty ended in another state."}, "notes": ["A learned potential took the relaxation's first steps, and DFT finished it. No distortion of lower symmetry was looked for, except any that an order of spins or orbitals brings, so the crystal may be unstable against one.", "The values with spin–orbit coupling rest on a further run, with no atom moved. All the others leave it out.", "The hull is built from a list of measured and predicted phases of these elements, in the same method. Most of those were relaxed by a learned potential and then loosely by DFT, which in a few left the potential's cell as it was.", "In our tests the cohesive energies of 22 transition metals missed by 0.4 eV per atom on average, and a compound carries its elements' errors in proportion.", "The states at the Fermi level are averaged over about 0.1 eV.", "A label such as Pd1 counts that element's sites, in the structure's order.", "Our list of phases has no other structure of this formula, so none was compared."], "structure": {"cell": {"a": 9.682, "c": 4.048}, "sites": [["Ca", "4g", 0.169, 0.669, 0], ["Pd", "2c", 0, 0.5, 0.5], ["Pd", "8j", 0.0621, 0.1965, 0.5], ["Au", "4g", 0.3708, 0.8708, 0], ["In", "2a", 0, 0, 0]], "relaxed_in": "r²SCAN", "before_relaxation": {"source": "a calculated one from the Alexandria database", "space_group": "P4/mbm", "cell": {"a": 9.737, "c": 4.113}, "sites": [["Ca", "4g", 0.1695, 0.6695, 0], ["Pd", "2c", 0, 0.5, 0.5], ["Pd", "8j", 0.0637, 0.1967, 0.5], ["Au", "4g", 0.3718, 0.8718, 0], ["In", "2a", 0, 0, 0]]}}, "values": {"formation_energy_eV_per_atom": -0.611, "energy_above_hull_meV_per_atom": 45, "cohesive_energy_eV_per_atom": 4.0, "band_gap_eV": 0.0, "states_at_fermi_level_per_eV_per_atom": 0.32, "unenhanced_sommerfeld_coefficient_mJ_per_K2_per_mol_of_atoms": 0.76, "density_g_per_cm3": 9.81, "volume_Å3_per_atom": 18.98, "magnetic_order": "none", "formation_energy_with_spin_orbit_eV_per_atom": -0.613, "band_gap_with_spin_orbit_eV": 0.0, "states_at_fermi_level_with_spin_orbit_per_eV_per_atom": 0.33, "dimensions_of_bonding": 3, "is_polar": false, "nearest_neighbours_Å": {"Pd–Au": 2.69, "Ca–Au": 2.76, "Pd–In": 2.84}, "neighbours": {"Ca": "3 Au (1 at 2.76 and 2 at 2.91 Å), 10 Pd (2 at 3.07, 4 at 3.29 and 4 at 3.31 Å) and 2 In at 3.60 Å", "Pd1": "4 Au at 2.69 Å, 4 Pd at 3.00 Å and 4 Ca at 3.07 Å", "Pd2": "2 Au at 2.71 Å, 4 Pd (2 at 2.82, 1 at 3.00 and 1 at 3.31 Å), 2 In at 2.84 Å and 4 Ca (2 at 3.29 and 2 at 3.31 Å)", "Au": "6 Pd (2 at 2.69 and 4 at 2.71 Å) and 3 Ca (1 at 2.76 and 2 at 2.91 Å)", "In": "8 Pd at 2.84 Å and 4 Ca at 3.60 Å"}, "shortest_distances_of_other_pairs_Å": {"Au–Au": 3.54, "Au–In": 3.8}, "lowest_mixture_of_other_formulas": [{"formula": "Ca2Pd3Au", "space_group": "R-3m", "share_of_atoms": 0.4, "formation_energy_eV_per_atom": -0.747, "structure_is_from": "Alexandria"}, {"formula": "Pd2In", "space_group": "Pnma", "share_of_atoms": 0.3, "formation_energy_eV_per_atom": -0.566, "structure_is_from": "the Materials Project"}, {"formula": "Ca2Pd3Au4", "space_group": "Fmmm", "share_of_atoms": 0.3, "formation_energy_eV_per_atom": -0.624, "structure_is_from": "Alexandria"}], "energy_above_that_mixture_meV_per_atom": 45}, "notes_on_the_results": {"notes": ["The formation energy is relative to fcc Ca, fcc Pd (ferromagnetic in r²SCAN, unlike the real metal; the moments lower that metal by about 10 meV per Pd atom), fcc Au and tetragonal In.", "No lower state came from starting with parallel spins."]}, "run_times": {"relaxation_and_ground_state": ["The learned potential PET-MAD, first guess at the structure, which DFT may not use (20 atoms): 16 s on 4 vCPUs (Intel Xeon).", "r²SCAN single point, 4 runs (20 atoms): from 27 s (80 k-points, light settings) to 50 s (80 k-points, spin-polarised, light settings) on 4 vCPUs (Intel Xeon), summing to 2.7 min.", "r²SCAN single point (20 atoms, 252 k-points): 22 s on 16 vCPUs (Intel Xeon).", "r²SCAN relaxation, 2 runs (20 atoms): 20 s (108 k-points, 6 steps) and 48 s (252 k-points, 4 steps) on 16 vCPUs (Intel Xeon).", "r²SCAN single point with band energies (20 atoms, 112 k-points, bands at 90 k-points): 16 s on 16 vCPUs (AMD EPYC).", "r²SCAN single point with density of states (20 atoms, 63 k-points, 504-point k-mesh for the density of states): 14 s on 16 vCPUs (Intel Xeon).", "r²SCAN+SOC single point with density of states (20 atoms, 63 k-points, 504-point k-mesh for the density of states): 86 s on 16 vCPUs (Intel Xeon).", "Together these used 67 vCPU-minutes."]}}